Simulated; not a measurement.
{"formula": "GaAsO4", "space_group": "C222_1", "property": "band gap", "method": {"name": "HSE06, without phonons or spin–orbit coupling, but for the values that name the coupling", "program": "dft"}, "notes": ["The remaining notes are on the crystal's structure and ground state.", "A real form can lie above another if it is made at high pressure or temperature. DFT can also misrank two forms, as r²SCAN puts rutile above anatase, and hcp Co above bcc."], "caution": "The crystal's structure or ground state is in some doubt; see the notes after the results.", "values": {"band_gap_eV": 5.44, "gap_type": "direct", "valence_top_at": "Γ", "conduction_bottom_at": "Γ", "least_direct_gap_eV": 5.44, "band_gap_with_spin_orbit_eV": 5.44}, "structure": {"cell": {"a": 7.048, "b": 7.068, "c": 7.139}, "sites": [["Ga", "4a", 0.1752, 0, 0], ["As", "4b", 0, 0.3293, 0.25], ["O", "8c", 0.0216, 0.2027, 0.0514], ["O", "8c", 0.1921, 0.4672, 0.282]], "relaxed_in": "r²SCAN", "starting_structure": "a calculated one from the Materials Project"}, "ground_state": {"method": "r²SCAN", "program": "dft", "energy_above_hull_meV_per_atom": 13, "band_gap_eV": 4.16, "magnetic_order": "none"}, "notes_on_the_results": {"notes": ["Spin–orbit coupling doesn't change the gap in r²SCAN on this structure, and so is taken not to change HSE06's.", "The remaining notes are on the crystal's structure and ground state.", "The crystal lies 13 meV per atom above another structure of this formula, a measured one (COD 1518033) in space group P3_121."], "on_the_method": {"known_error": "In our tests on crystals other than halides to which it gave 4 to 6 eV, HSE06 missed 14 measured band gaps by 0.4 eV on average, nearly always too narrow, and 28 edges of absorption by as much, either way."}}, "run_times": {"this_property": ["HSE06 single point with band energies (12 atoms, 32 k-points, bands at 1 k-point): 23 s on 16 vCPUs (AMD EPYC).", "r²SCAN+SOC single point with band energies (12 atoms, 72 k-points, with a search for the band edges): 1.7 min on 16 vCPUs (Intel Xeon).", "Together these used 34 vCPU-minutes.", "Of these, the runs added for a study of the band edges with spin–orbit coupling used 27 vCPU-minutes."]}}